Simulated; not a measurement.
{"what": "the Ru 3d XPS line at a defect", "defect": "a vacancy of Ru", "place": "4.2 Å inside the electrode from interface 1", "stack": "amorphous SiO₂ between Ru(0001) electrodes with 1.1 more O per nm²", "model": "The clean cell has 185 atoms and an area of 95 Å², with sides of 9.8 and 9.8 Å. It repeats the electrode and the oxide with no vacuum, so it's a shorted capacitor with two interfaces, whose outer planes of metal are 21.1 Å apart. The electrode is 5 atomic planes of hcp Ru(0001). It has r²SCAN's lattice. The oxide has 1 O atom beyond its formula for each interface. The learned potential PET-MAD melted the oxide and cooled it over 19 ps to its bulk's density, with springs that kept the electrode whole, the silica fully bonded and the layers from mixing. r²SCAN took the lowest of 2 such stacks, tried 14 local disturbances on it (none of the last round lowered it by over 0.06 eV), and relaxed its atoms and period. A later switch of two bonds lowered it by 0.7 eV, and is included. It is one model, and a real interface has many structures. A barrier comes from a straight line through the oxide's inner potentials, extended towards the metal, though in a glass they can bend. ", "method": "XPS binding energies by ΔSCF in VASP 6.6.1, with plane waves to 420 eV and PAW potentials, in the meta-GGA r²SCAN, the meta-GGA LAK and the GGA PBEsol, each self-consistent. A binding energy is the total energy with one core electron taken from one atom, less the ground state's, with the atoms held. The valence electrons relax about the hole. The hole is spherical and has no spin, and the other core electrons are frozen, so there are no multiplets, spin–orbit splittings, satellites or widths. The structures were relaxed beforehand in our DFT code's r²SCAN. The runs have the one k-point (¼, ¼, 0), 0.2 eV of Gaussian smearing and no spin. The electron goes to the Fermi level, so the cell stays neutral. The hole's periodic images are removed by this study's own model of a Gaussian charge between grounded plates, with the oxide's calculated optical permittivity. The metal's electrons screen the hole, partly on its own atom, whose gain is counted in the bands within about 1 eV of the Fermi level. Holes are made only in the metal and within about 5.5 Å of it, since in so small a cell a further one and its images can pull the oxide's conduction band down to the Fermi level. The defect has the lowest form that a search found near its site, from starts that were built by rule or proposed by learned potentials. It's named as it was built, and its bonds show what it became. Only a few of the added and near atoms have a hole. Most near ones were picked for a bond to an added atom or for the largest change of their potential in our DFT code, so they aren't typical. The Fermi level sets its charge. Its own images are removed by that model too, with the static permittivity and a charge that is fitted to the far atoms' levels. The PAW files are O, Ru_sv and Si_GW. Where mixing didn't settle, a run went on by direct minimisation, and any error from FEXCP is that first try's.", "known_errors": "Against measurements, this study's HSE06 values (r²SCAN's at metals) were off on average by 0.32 eV (28.4%) in 55 shifts of atoms at interfaces or defects (with the right sign in 50 of the 51 of 0.3 eV or more), 0.33 eV (12.1%) in 16 shifts between layers (with the right sign in 16 of the 16 of 0.3 eV or more) and 0.42 eV (42% of a typical shift of 1 eV) in 38 lines counted from another element's or from a metal's Fermi level. Our marks are 25% with nine right signs in ten for each of the first two groups, and 0.5 eV for the third. By those, the first misses. Without GeO₂'s values, whose miss led us to change Ge's PAW file, the first group was 0.29 eV (26.6%) off, and the first misses. 49 more measured values have no calculated one. A measured peak's assignment to a bonding is itself often inferred, and some were measured on another shell, as Ga's and Ge's 3d. As a test of the frozen core, HSE06's shifts between gas molecules were set against all-electron ΔSCF in PySCF: Ru 3d was, in one shift, 0.19 eV (3%) too large. The oxide's binding energies include this model's interface dipole, and are probably too high: against 18 measurements, such stacks' barriers for electrons in our DFT code's HSE06 were 0.8 eV off on average (25%) with oxidised interfaces and 1.3 eV (42%) with stoichiometric ones, mostly too low. In r²SCAN, in two stacks on Ru, a 4 × 4 mesh of k-points lowered the metal's line by 0.12 to 0.13 eV, which can be most of a metal atom's shift, and six of the oxide's by up to 0.06 eV (6% of a shift of 1 eV). In four stacks, twice the area moved eight of the oxide's lines by −0.07 to +0.12 eV. It raised most those whose hole draws part of an electron into the oxide, as happens where the barrier is low. ", "conventions": "A shift is positive where the binding energy is higher, and counts from a layer's mean line in the clean stack: Ru 3d from that of the electrode. A mean line is that of the layer's regular inner atoms, with their mean initial state and the mean screening of up to three of them. In the oxide they are those 3 to 5.5 Å from the metal, which screens them more than it would a thick film, and so unevenly that this zero is uncertain by a few tenths of an eV. A shift's initial-state part is that of the core's Kohn–Sham level in the ground state, and its final-state part is the rest, which comes from how the hole is screened. Each binding energy is calculated as a difference from the same line in a gas. A shift uses no measured value. Bader charges are our DFT code's, in r²SCAN, without the hole. Atoms keep their numbers in the clean stack. A depth counts from the plane that divides two layers, which an interface's own atoms can lie on either side of. Added atoms follow the last. A change is an atom's binding energy with the defect, less its own in the clean stack. Places in Å count from the defect's centre, with z across the layers.", "mean_lines_of_the_clean_stack": [{"line": "Ru 3d", "layer": "electrode", "inner_atoms": 15, "of_which_a_hole_counts_in_the_mean": 1, "shift_eV": "the zero", "Ru 3d binding energy from the Fermi level, less that of gaseous RuO₄ from the vacuum, eV": {"r²SCAN": -15.12, "LAK": -15.22, "PBEsol": -14.59}, "standard_deviation_of_their_initial_state_shifts_in_PBEsol_eV": 0.02}], "the_same_atoms_in_the_clean_stack": [{"atom": "Ru60", "place": "2.1 Å into the electrode from the electrode's outer plane at interface 1", "bonds_angstrom": {"Ru74": 2.563, "Ru62": 2.6, "Ru73": 2.605, "Ru44": 2.644, "Ru32": 2.646, "Ru43": 2.652, "Ru49": 2.695, "Ru48": 2.696, "Ru59": 2.707, "Ru46": 2.71, "Ru56": 2.725, "Ru57": 2.731}, "bader_charge": 0.07, "Ru 3d shift, eV": {"r²SCAN": 0.08, "LAK": 0.07, "PBEsol": 0.1}, "parts_of_PBEsol's_shift_eV": {"initial_state": 0.17, "final_state": -0.07}, "Ru 3d binding energy from the Fermi level, less that of gaseous RuO₄ from the vacuum, eV": {"r²SCAN": -15.04, "LAK": -15.15, "PBEsol": -14.49}}], "with_the_defect": [{"place": "4.2 Å into the electrode from the electrode's outer plane at interface 1", "atoms_with_a_hole": [{"atom": "Ru60", "which": "2.6 Å from the defect's centre", "place": "2.1 Å into the electrode from the electrode's outer plane at interface 1", "bonds_angstrom": {"Ru74": 2.549, "Ru62": 2.597, "Ru73": 2.613, "Ru32": 2.635, "Ru43": 2.636, "Ru46": 2.638, "Ru57": 2.666, "Ru49": 2.686, "Ru56": 2.728, "Ru48": 2.737, "Ru59": 2.747}, "bader_charge": 0.07, "Ru 3d shift, eV": {"r²SCAN": -0.07, "LAK": -0.08, "PBEsol": -0.04}, "parts_of_PBEsol's_shift_eV": {"initial_state": 0.05, "final_state": -0.09}, "Ru 3d binding energy from the Fermi level, less that of gaseous RuO₄ from the vacuum, eV": {"r²SCAN": -15.19, "LAK": -15.3, "PBEsol": -14.63}, "change_eV": {"r²SCAN": -0.15, "LAK": -0.16, "PBEsol": -0.14}, "parts_of_PBEsol's_change_eV": {"initial_state": -0.12, "final_state": -0.02}}], "near_atoms_angstrom": {"Ru57": [1.45, -0.41, 2.09], "Ru46": [-1.11, -1.02, 2.11], "Ru27": [1.44, -0.38, -2.14], "Ru60": [-0.39, 1.52, 2.1], "Ru30": [-0.37, 1.51, -2.12], "Ru16": [-1.12, -1.04, -2.16], "Ru45": [-0.76, -2.55, -0.02], "Ru41": [1.88, -1.92, -0.03], "Ru33": [-2.62, -0.62, -0.02], "Ru40": [2.61, 0.68, 0.0], "Ru43": [0.73, 2.63, -0.01], "Ru32": [-1.89, 2.0, -0.02], "Ru58": [0.74, -2.99, 2.1], "Ru28": [0.73, -2.99, -2.16], "Ru19": [-3.0, 0.89, -2.11], "Ru49": [-3.01, 0.91, 2.1], "Ru56": [2.25, 2.21, 2.1]}, "PBEsol's initial-state changes of the near atoms' lines, with no hole, eV": {"Ru57 3d": -0.09, "Ru46 3d": -0.09, "Ru27 3d": -0.1, "Ru60 3d": -0.12, "Ru30 3d": -0.06, "Ru16 3d": -0.06, "Ru45 3d": -0.06, "Ru41 3d": -0.16, "Ru33 3d": -0.07, "Ru40 3d": -0.09, "Ru43 3d": -0.07, "Ru32 3d": -0.14, "Ru58 3d": -0.01, "Ru28 3d": 0.01, "Ru19 3d": 0.05, "Ru49 3d": -0.03, "Ru56 3d": -0.04}}], "median minutes for one hole on 32 CPUs, with each functional starting from the last one's orbitals": {"PBEsol": 12.0, "r²SCAN": 6.1, "LAK": 14.1}, "run_times": ["single points of the ground state in VASP, in PBEsol, then r²SCAN, then LAK, 2 runs (184 to 185 atoms): 3,720 to 4,117 s each on 32 vCPUs (AMD EPYC).", "single points with a core hole in VASP, in PBEsol, then r²SCAN, then LAK, 3 runs (184 to 185 atoms): 1,740 to 2,865 s each on 32 vCPUs (AMD EPYC, Intel Xeon)."]}